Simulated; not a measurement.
{"formula": "HgCdTe2", "space_group": "Pnma", "property": "Bader charges", "method": {"name": "r²SCAN+rVV10, with Bader's analysis of the density", "program": "our DFT code", "known_error": "In our tests on over 100 crystals, our DFT code's and VASP's mean charges of an element differed by 0.01 e in the median, and by about 0.3 e at most, in perchlorates, where our DFT code's match a calculation with all the electrons."}, "notes": ["Sites are numbered by element in the order of the structure's list, and are given only where an element's atoms differ by 0.05 e or more.", "A Bader charge is not an oxidation state: in a salt it's usually smaller, and in an alloy it also counts how the atoms share the space.", "Our own script averages the atoms' charges, and gives any maximum of the density on a bond between two like atoms of a non-metal or metalloid to those atoms.", "The values leave out spin–orbit coupling.", "The remaining notes are on the crystal's structure and ground state.", "Without spin–orbit coupling, a narrow gap in r²SCAN+rVV10 of a compound of Sb, Te, Hg or Tl can be too wide as well as too narrow.", "With spin–orbit coupling a gap in r²SCAN+rVV10 is usually too narrow, so it needn't be nearer the real one than the gap without."], "caution": "The crystal's structure or ground state is in some doubt; see the notes after the results.", "values": {"mean_charges_e": {"Hg": 0.19, "Cd": 0.6, "Te": -0.39}, "charges_of_unlike_sites_e": {"Te1": -0.48, "Te2": -0.3}, "mean_basin_volumes_Å3": {"Hg": 31.4, "Cd": 25.7, "Te": 44.2}}, "structure": {"cell": {"a": 11.419, "b": 4.554, "c": 12.322}, "sites": [["Hg", "4c", 0.1247, 0.25, 0.1047], ["Cd", "4c", 0.045, 0.25, 0.6333], ["Te", "4c", 0.3547, 0.25, 0.0361], ["Te", "4c", 0.5066, 0.25, 0.6458]], "relaxed_in": "r²SCAN+rVV10", "starting_structure": "a calculated one from the Alexandria database"}, "ground_state": {"method": "r²SCAN+rVV10", "program": "our DFT code", "energy_above_hull_meV_per_atom": 126, "magnetic_order": "none"}, "notes_on_the_results": {"notes": ["The basins leave out 9% of the cell, where the density is under 0.001 electrons per bohr³.", "The remaining notes are on the crystal's structure and ground state.", "Another structure of this formula, one from the Materials Project in space group R3m, lies 122 meV per atom below the crystal.", "The ground state's band edges weren't searched for again with spin–orbit coupling, so its gap with that may be too wide."]}, "run_times": {"this_property": ["Our DFT code, r²SCAN+rVV10 single point with Bader charges (16 atoms, 72 k-points): 27 s on 16 vCPUs (AMD EPYC)."]}}